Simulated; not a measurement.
{"formula": "FePt3", "space_group": "Pm-3m", "property": "surface energy and work function", "of": {"face": "(1 1 0)", "terminations": ["2 Pt, with FePt at 1.38 Å beneath it as cut", "FePt, with 2 Pt at 1.38 Å beneath it as cut"]}, "method": {"name": "r²SCAN on a slab", "program": "dft", "known_error": "In our r²SCAN tests on four faces of Fe and Ni, work functions were 0.25 to 1.0 eV too low, and Fe's mean surface energy matched measurement; other magnets' are untested."}, "notes": ["The slab was started in the crystal's magnetic order, and no other was tried at the face.", "The surface stress is rough: in our test on one face of a metal, it went from 0.8 to 1.9 N/m with the mesh and the thickness.", "The moments are sizes, for each element's outermost atoms, however deep those lie. Each is within a sphere whose radius is about 0.4 of its atom's shortest bond, so a change in that bond at the face changes the value by that alone.", "The cut breaks 28.2 Fe–Pt (2.74 to 2.76 Å) and 28.2 Pt–Pt (2.74 to 2.76 Å) bonds per nm², for the two new faces together.", "The slab's two sides differ, so its energy and stress are their means, and any pair of numbers is in the order of the terminations.", "The slab is bare and stoichiometric. A learned potential (PET-OMat) chose its cut and starting positions, from which r²SCAN relaxed it, with its middle held. A reconstruction may have been missed, and no other thickness was tried.", "The values leave out spin–orbit coupling.", "The remaining notes are on the crystal's structure and ground state.", "A non-collinear magnetic order, of which none was calculated, may be lower.", "r²SCAN can give a metal moments that are too large, or that the real one lacks, and can choose the wrong order."], "caution": "The crystal's structure or ground state is in some doubt; see the notes after the results.", "values": {"mean_surface_energy_J_per_m2": 2.23, "work_function_eV": [4.87, 4.62], "mean_tensile_surface_stress_averaged_over_directions_N_per_m": 1.8, "outer_atoms_move_out_from_slab_middle_A": [{"Pt": -0.08}, {"Fe": -0.19, "Pt": -0.15}], "moment_within_spheres_of_topmost_atoms_μB": [{"Fe": 3.58}, {"Fe": 3.61}], "their_moment_within_spheres_in_the_crystal_μB": [{"Fe": 3.61}, {"Fe": 3.61}]}, "structure": {"cell": {"a": 3.884}, "sites": [["Fe", "1a", 0, 0, 0], ["Pt", "3c", 0, 0.5, 0.5]], "relaxed_in": "r²SCAN", "starting_structure": "a measured one from the Crystallography Open Database", "slab": {"atoms": 32, "thickness_A": 11.0, "surface_cell": {"a": 5.52, "b": 7.7, "gamma": 90.0}}}, "ground_state": {"method": "r²SCAN", "program": "dft", "energy_above_hull_meV_per_atom": 0, "magnetic_order": "antiferromagnetic"}, "notes_on_the_results": {"notes": ["Another cut of this face gives 2.24 J/m².", "The remaining notes are on the crystal's structure and ground state.", "Learned potentials relaxed some other structures of this formula and put them higher, and DFT didn't calculate them, so one may still be lower.", "In its magnetic order, a distortion strains the crystal by up to 0.8%, which is averaged out in the structure that is given."]}, "run_times": {"this_property": ["The learned potential PET-OMat, first guess at the structure, which DFT may not use (8 atoms): 8 s on 4 vCPUs (AMD EPYC).", "The learned potential PET-OMat, screening and relaxations of candidate slabs, 3 runs (at most 96 atoms): from 30 s (1 face) to 68 s (8 faces) on 16 vCPUs (Intel Xeon), summing to 2.1 min.", "r²SCAN relaxation in a fixed cell, 4 runs (spin-polarised, cell with vacuum): from 95 s (16 atoms, 100 k-points, 4 steps) to 18 min (32 atoms, 35 k-points, 6 steps) on 16 vCPUs, summing to 39 min.", "r²SCAN single point, 7 runs (spin-polarised): from 18 s (8 atoms, 1,764 k-points) to 18 min (32 atoms, 80 k-points, cell with vacuum) on 16 vCPUs, summing to 51 min.", "Together these used 25 vCPU-hours.", "These runs were for 4 cuts of its faces together."]}}